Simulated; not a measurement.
{"material": "amorphous SiO₂/largely crystalline HfO₂ with an oxide layer of 75% Yb and 25% Ti", "family": "dipole layers between amorphous silica and largely crystalline hafnia", "design": {"dopant": "Ti", "codopant": "Yb", "share": 75}, "added_cations_1e14_per_cm2": {"Ti": 1.81, "Yb": 5.44}, "method": "Learned potentials made this structure. NEP89 quenched the two films, and PET-MAD relaxed them, and then, with every mass set to 25 u, melted the middle of the stack at 5000 K, held it at 3200 K for 4.5 ps, cooled it to 1400 K in 9 ps and then to 100 K, and relaxed it. r²SCAN in VASP at 420 eV (PAW, Γ point, dipole correction) then relaxed it for up to 12 steps, towards 0.12 eV/Å. Atoms tagged 0 stayed where the potentials put them, and those tagged 2 moved as one body. A threshold shift is the vacuum step of a blank, which is the same stack with a layer of HfO₂, less this stack's. The learned potential is poor for open 4f shells, so it melted Lu in place of Yb, and only the DFT relaxation tells the two apart. There Yb is trivalent, with its 4f electrons held in the core, so their levels are left out of the gap. Our DFT code has no PAW file of Eu, Gd or Yb with 4f in the core, so VASP calculated these cells. The undoped ones are our DFT code's.", "check_against_measurements": "This method missed its check: for six elements, differences between mean shifts were 0.32 V off, where 0.25 was allowed and predicting no change gives 0.44. That supports a large change's direction, and not its size. The other quantities are unchecked. Measured with Ti alone, in other stacks: about +0.25 V for 1 nm of its oxide (Maeng et al., Applied Physics Letters 96, 082905, 2010). No measured shift was compared for Yb.", "limits": "There is no silicon channel, gate metal or fixed charge, and the layer was put at the interface by hand. The potentials have no explicit long-range electrostatics. PET-MAD's energies favour large dipoles more than r²SCAN's do, so it probably exaggerates differences between layers. The slab's free faces can set its gap. The melt's height is fixed by an assumed volume for each oxide, which the added thickness mostly repeats.", "note": "This is one small glass. Its step scatters from glass to glass by 0.6 to 1.2 V, depending on the layer, so only the mean of many is a prediction. A state's shares are of its weight inside VASP's PAW spheres, and another division would give other shares.", "zero_of_the_shifts": "The blank only adds HfO₂ to HfO₂, which should shift nothing, yet its vacuum step lies 0.26 ± 0.05 V from that of the stack with no layer, for an unknown cause. So the zero of these shifts is unsure by about that much, and those from the blank were mostly more negative than the measured ones. This layer's mean shift is negative from the blank and positive from the stack with no layer, so the calculation doesn't show which way it moves a threshold.", "threshold_shift_of_all_cells_V": {"mean": -0.137, "standard_error": 0.068, "cells": 126, "mean_from_the_stack_with_no_layer": 0.123}, "r2SCAN": {"vacuum_step_hafnia_less_silica_eV": -1.69, "slab_gap_eV": 3.492, "highest_filled_state_shares": {"Si": 0.01, "O": 0.96, "Hf": 0.0, "Yb": 0.03, "Ti": 0.0}, "lowest_empty_state_shares": {"Si": 0.01, "O": 0.09, "Hf": 0.0, "Yb": 0.02, "Ti": 0.87}, "threshold_shift_V": -0.142, "largest_force_left_eV_per_angstrom": 0.325, "dopants": {"Ti": {"effective_coordination_number": 4.42, "oxygen_bond_angstrom": 1.874, "share_of_its_oxygens_on_Si": 0.7, "share_of_its_oxygens_on_Hf": 0.1}, "Yb": {"effective_coordination_number": 5.12, "oxygen_bond_angstrom": 2.197, "share_of_its_oxygens_on_Si": 0.5, "share_of_its_oxygens_on_Hf": 0.46}}, "Si_O_Si_bridges": 38, "oxygens_on_one_Si": 20, "O_O_bonds": 0}, "structure_from_the_learned_potentials": {"cell_angstrom": [10.5, 10.5, 29.0], "elements": "Si O O O O Si O Si O O O O O O O O Si O O O O Si Si O Si Si Si Si O O O O O O O O O Si O O O Si Si O O O Si O Si Si Si Si O O Si O O O O O O O Si Si O O Si Si O Si O O Hf O O O Hf O O Hf O Hf Hf Hf O O O Hf Hf Hf O O O O O O O O O O O Hf O Hf Hf O O O Hf Hf O Hf O Hf O O O O O Hf Hf O O O O O Hf O O O O Hf Hf O Hf O O O O O O O Hf Hf O O Yb O Yb Ti O O Ti O O O O O O Yb Yb O Yb Yb O", "tags": "111110011001101000000000011101110111111111001001100110110110101100000001212111111121211212121212122122221121111111212222212221112212211122221222111111111111111111111", "positions_angstrom": [[3.787, 8.967, 11.483], [5.588, 3.34, 10.462], [7.015, 10.409, 13.618], [5.072, 8.532, 12.267], [4.056, 10.278, 10.44], [8.188, 0.898, 6.767], [1.486, 5.811, 5.118], [4.438, 3.426, 11.639], [1.476, 5.809, 9.753], [5.612, 6.841, 7.115], [10.018, 4.666, 8.378], [8.271, 3.212, 9.992], [8.458, 4.968, 14.038], [2.063, 1.444, 7.738], [9.549, 9.354, 13.003], [3.98, 1.221, 5.79], [5.26, 0.381, 6.36], [0.76, 6.857, 7.434], [5.217, 0.581, 7.961], [10.128, 4.132, 5.871], [8.543, 2.496, 7.094], [6.962, 6.324, 7.913], [1.515, 7.2, 6.027], [6.756, 0.891, 5.955], [4.861, 9.972, 9.069], [1.681, 6.89, 10.969], [9.487, 2.164, 10.42], [7.392, 10.029, 18.978], [9.312, 0.175, 5.793], [3.695, 5.114, 14.615], [7.332, 4.892, 11.713], [1.903, 5.941, 12.297], [3.102, 7.544, 6.241], [2.996, 7.771, 10.714], [8.529, 6.348, 17.371], [2.705, 9.71, 12.437], [6.278, 9.434, 9.652], [7.627, 3.741, 14.686], [1.499, 0.168, 10.054], [10.152, 1.608, 9.044], [6.675, 5.393, 9.235], [7.409, 7.52, 17.255], [1.259, 4.335, 5.832], [4.125, 8.691, 8.376], [7.725, 2.367, 13.811], [7.865, 5.227, 7.048], [2.407, 1.551, 6.108], [8.747, 9.004, 10.393], [8.579, 5.526, 12.503], [0.943, 5.465, 8.255], [9.067, 4.085, 7.127], [7.764, 9.157, 9.105], [0.376, 7.793, 11.242], [0.387, 9.993, 7.657], [9.431, 8.349, 11.712], [3.984, 6.24, 20.041], [1.448, 0.438, 5.412], [7.991, 3.439, 16.222], [2.836, 3.383, 11.27], [7.754, 7.709, 8.346], [0.342, 2.62, 11.296], [8.077, 10.421, 8.112], [6.982, 4.188, 10.298], [5.117, 5.238, 13.84], [0.643, 8.482, 5.475], [5.111, 9.277, 6.036], [0.287, 9.986, 6.034], [4.492, 8.036, 6.919], [2.027, 2.975, 5.374], [0.948, 0.635, 8.659], [1.867, 4.512, 7.335], [8.811, 1.136, 11.48], [8.388, 9.743, 22.343], [8.619, 6.222, 20.26], [4.507, 9.736, 23.829], [5.9, 7.413, 17.861], [9.748, 1.187, 19.669], [4.54, 2.092, 12.578], [5.394, 2.152, 16.396], [9.75, 7.931, 19.611], [0.028, 4.181, 17.914], [4.442, 8.029, 19.268], [0.553, 0.982, 23.44], [1.545, 9.776, 17.982], [7.273, 0.994, 22.06], [0.359, 9.712, 19.674], [5.973, 3.977, 14.539], [5.805, 0.989, 23.454], [2.702, 9.852, 14.464], [3.145, 6.227, 22.349], [3.483, 9.626, 20.286], [1.698, 9.729, 23.868], [3.281, 2.675, 20.25], [4.507, 6.231, 23.831], [0.527, 2.771, 20.066], [1.7, 6.227, 23.868], [1.901, 1.15, 13.766], [6.953, 6.243, 23.882], [1.702, 2.728, 23.867], [5.627, 4.418, 17.93], [4.557, 4.487, 21.866], [0.556, 7.98, 23.445], [4.554, 0.984, 21.868], [0.554, 4.48, 23.444], [1.77, 2.682, 18.451], [2.874, 0.896, 18.394], [4.51, 2.739, 23.823], [9.961, 5.029, 11.853], [6.728, 2.72, 17.67], [0.156, 6.137, 17.143], [0.045, 6.915, 15.143], [4.336, 0.91, 19.785], [5.702, 2.373, 19.44], [9.784, 4.524, 19.771], [9.8, 0.994, 21.856], [0.42, 6.36, 19.235], [9.805, 7.988, 21.861], [4.558, 7.979, 21.871], [9.758, 9.743, 23.814], [5.804, 4.489, 23.456], [8.391, 6.243, 22.349], [1.293, 10.034, 15.941], [7.276, 7.991, 22.063], [6.953, 2.741, 23.876], [6.95, 9.741, 23.873], [5.805, 9.909, 19.203], [1.838, 6.145, 14.473], [8.514, 2.897, 20.013], [2.027, 0.98, 22.052], [9.759, 6.238, 23.822], [0.037, 8.261, 17.531], [8.389, 2.744, 22.345], [3.143, 9.73, 22.35], [8.042, 8.627, 18.395], [4.546, 4.298, 19.661], [7.895, 0.889, 18.252], [9.802, 4.491, 21.86], [2.031, 7.978, 22.059], [7.275, 4.496, 22.065], [2.027, 4.479, 22.054], [8.388, 9.987, 20.272], [9.761, 2.739, 23.816], [5.806, 7.987, 23.458], [3.143, 2.731, 22.346], [9.566, 0.666, 14.818], [1.023, 3.93, 13.861], [2.337, 1.218, 11.627], [4.749, 4.854, 12.325], [5.653, 1.492, 14.28], [1.057, 4.165, 12.1], [0.309, 1.197, 17.952], [4.596, 10.156, 14.843], [8.606, 0.641, 13.254], [2.68, 7.879, 14.459], [3.014, 8.429, 18.017], [8.521, 7.141, 12.36], [7.631, 8.356, 15.851], [1.919, 5.584, 16.383], [5.912, 6.533, 14.185], [3.858, 4.077, 16.473], [9.782, 8.941, 15.393], [3.037, 4.278, 18.406], [0.728, 2.053, 15.179], [5.986, 8.585, 14.132], [2.249, 2.698, 16.442]]}, "structure_after_r2SCAN": {"cell_angstrom": [10.5, 10.5, 29.0], "elements": "Si O O O O Si O Si O O O O O O O O Si O O O O Si Si O Si Si Si Si O O O O O O O O O Si O O O Si Si O O O Si O Si Si Si Si O O Si O O O O O O O Si Si O O Si Si O Si O O Hf O O O Hf O O Hf O Hf Hf Hf O O O Hf Hf Hf O O O O O O O O O O O Hf O Hf Hf O O O Hf Hf O Hf O Hf O O O O O Hf Hf O O O O O Hf O O O O Hf Hf O Hf O O O O O O O Hf Hf O O Yb O Yb Ti O O Ti O O O O O O Yb Yb O Yb Yb O", "tags": "111110011001101000000000011101110111111111001001100110110110101100000001212111111121211212121212122122221121111111212222212221112212211122221222111111111111111111111", "positions_angstrom": [[3.726, 9.079, 11.453], [5.56, 3.364, 10.44], [6.89, 10.564, 13.556], [5.019, 8.651, 12.228], [4.032, 10.359, 10.4], [8.188, 0.898, 6.767], [1.486, 5.811, 5.118], [4.399, 3.53, 11.59], [1.452, 5.868, 9.747], [5.612, 6.841, 7.115], [10.018, 4.666, 8.378], [8.256, 3.258, 9.914], [8.465, 5.1, 13.968], [2.063, 1.444, 7.738], [9.444, 9.45, 12.974], [3.98, 1.221, 5.79], [5.26, 0.381, 6.36], [0.76, 6.857, 7.434], [5.217, 0.581, 7.961], [10.128, 4.132, 5.871], [8.543, 2.496, 7.094], [6.962, 6.324, 7.913], [1.515, 7.2, 6.027], [6.756, 0.891, 5.955], [4.861, 9.972, 9.069], [1.645, 6.983, 10.934], [9.475, 2.222, 10.359], [7.23, 10.303, 18.761], [9.312, 0.175, 5.793], [3.686, 5.361, 14.504], [7.318, 4.897, 11.683], [1.88, 6.048, 12.267], [3.102, 7.544, 6.241], [2.951, 7.871, 10.691], [8.476, 6.61, 17.283], [2.672, 9.854, 12.407], [6.269, 9.428, 9.656], [7.589, 3.911, 14.619], [1.479, 0.188, 10.065], [10.156, 1.628, 9.012], [6.643, 5.409, 9.222], [7.307, 7.737, 17.118], [1.259, 4.335, 5.832], [4.125, 8.691, 8.376], [7.683, 2.513, 13.779], [7.865, 5.227, 7.048], [2.407, 1.551, 6.108], [8.756, 9.082, 10.352], [8.558, 5.609, 12.416], [0.943, 5.465, 8.255], [9.067, 4.085, 7.127], [7.752, 9.164, 9.09], [0.364, 7.902, 11.258], [0.387, 9.993, 7.657], [9.396, 8.438, 11.683], [3.801, 6.556, 19.828], [1.448, 0.438, 5.412], [7.936, 3.67, 16.168], [2.804, 3.482, 11.204], [7.754, 7.709, 8.346], [0.312, 2.69, 11.25], [8.077, 10.421, 8.112], [6.958, 4.202, 10.265], [5.111, 5.421, 13.714], [0.643, 8.482, 5.475], [5.111, 9.277, 6.036], [0.287, 9.986, 6.034], [4.492, 8.036, 6.919], [2.027, 2.975, 5.374], [0.948, 0.635, 8.659], [1.867, 4.512, 7.335], [8.758, 1.219, 11.416], [8.2, 10.067, 22.089], [8.446, 6.55, 20.033], [4.32, 10.06, 23.575], [5.784, 7.671, 17.704], [9.598, 1.485, 19.4], [4.478, 2.24, 12.59], [5.349, 2.414, 16.369], [9.603, 8.216, 19.386], [-0.02, 4.489, 17.717], [4.297, 8.33, 19.071], [0.366, 1.306, 23.186], [1.452, 10.071, 17.853], [7.085, 1.318, 21.806], [0.169, 10.053, 19.456], [5.932, 4.149, 14.444], [5.617, 1.313, 23.199], [2.655, 10.046, 14.414], [2.957, 6.551, 22.095], [3.287, 9.943, 20.038], [1.511, 10.053, 23.613], [3.098, 2.979, 20.023], [4.32, 6.555, 23.576], [0.316, 3.071, 19.844], [1.512, 6.551, 23.613], [1.816, 1.294, 13.691], [6.765, 6.567, 23.627], [1.515, 3.052, 23.612], [5.575, 4.728, 17.822], [4.37, 4.811, 21.611], [0.368, 8.304, 23.19], [4.366, 1.308, 21.614], [0.367, 4.804, 23.189], [1.638, 3.026, 18.255], [2.712, 1.204, 18.194], [4.323, 3.063, 23.568], [9.937, 5.126, 11.746], [6.678, 3.047, 17.649], [0.14, 6.423, 16.977], [0.038, 7.157, 15.001], [4.179, 1.222, 19.555], [5.54, 2.684, 19.33], [9.612, 4.85, 19.515], [9.613, 1.318, 21.602], [0.286, 6.64, 19.094], [9.617, 8.312, 21.606], [4.37, 8.303, 21.617], [9.57, 10.067, 23.56], [5.616, 4.813, 23.201], [8.203, 6.567, 22.094], [1.219, 10.282, 15.84], [7.088, 8.315, 21.809], [6.766, 3.064, 23.621], [6.762, 10.064, 23.618], [5.64, 10.201, 18.987], [1.84, 6.375, 14.373], [8.305, 3.247, 19.608], [1.839, 1.303, 21.798], [9.571, 6.561, 23.568], [-0.049, 8.525, 17.389], [8.201, 3.068, 22.09], [2.956, 10.054, 22.096], [7.908, 8.913, 18.194], [4.409, 4.622, 19.466], [7.748, 1.149, 18.028], [9.614, 4.815, 21.605], [1.843, 8.302, 21.805], [7.087, 4.82, 21.81], [1.839, 4.803, 21.8], [8.215, 10.3, 20.054], [9.573, 3.063, 23.562], [5.618, 8.311, 23.204], [2.955, 3.055, 22.091], [9.467, 0.792, 14.747], [0.958, 4.062, 13.815], [2.286, 1.338, 11.582], [4.719, 4.988, 12.219], [5.607, 1.672, 14.279], [1.025, 4.263, 12.056], [0.175, 1.524, 17.705], [4.526, 10.371, 14.822], [8.496, 0.773, 13.183], [2.716, 8.078, 14.392], [2.903, 8.712, 17.797], [8.474, 7.213, 12.25], [7.544, 8.533, 15.696], [1.883, 5.842, 16.266], [5.96, 6.689, 14.042], [3.851, 4.26, 16.311], [9.678, 9.142, 15.26], [2.954, 4.556, 18.192], [0.639, 2.159, 15.136], [5.869, 8.748, 14.099], [2.176, 2.964, 16.287]]}, "run_times": ["melt and quench of 2 cells with the learned potential PET-MAD, 64 runs (165 atoms): 2,220 to 6,643 s each on 4 vCPUs (AMD EPYC, Intel Xeon).", "r²SCAN relaxation in VASP, 127 runs (165 atoms): 1,233 to 15,288 s each on 16 vCPUs (AMD EPYC, Intel Xeon).", "HSE06 single point in VASP, 4 runs (165 atoms): 1,239 to 1,842 s each on 16 vCPUs (AMD EPYC, Intel Xeon)."]}